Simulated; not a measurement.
{"formula": "Zr3Mn8Al", "space_group": "P3m1", "property": "altermagnetism and spin splitting", "method": {"name": "r²SCAN", "program": "dft", "known_error": "Its classing of a given order agreed with a second analysis for all 137 antiferromagnets in our tests, so it is as sure as the calculated order and structure."}, "notes": ["The remaining notes are on the crystal's structure and ground state.", "A non-collinear magnetic order, of which none was calculated, may be lower.", "r²SCAN can give a metal moments that are too large, or that the real one lacks, and can choose the wrong order.", "r²SCAN's large moments on Mn made several metals' volumes over 5% too large in our tests."], "caution": "The crystal's structure or ground state is in some doubt; see the notes after the results.", "structure": {"cell": {"a": 5.165, "c": 8.228}, "sites": [["Zr", "1a", 0, 0, 0], ["Zr", "1a", 0, 0, 0.363], ["Zr", "1b", "1/3", "2/3", 0.5154], ["Mn", "1c", "2/3", "1/3", 0.4338], ["Mn", "1c", "2/3", "1/3", 0.9352], ["Mn", "3d", 0.4954, 0.5046, 0.1846], ["Mn", "3d", 0.8377, 0.1623, 0.6894], ["Al", "1b", "1/3", "2/3", 0.8782]], "relaxed_in": "r²SCAN", "starting_structure": "a calculated one from the Materials Project"}, "values": {"is_altermagnet": false, "largest_spin_moment_within_a_sphere_μB": 3.24}, "ground_state": {"method": "r²SCAN", "program": "dft", "energy_above_hull_meV_per_atom": 38, "magnetic_order": "antiferromagnetic"}, "notes_on_the_results": {"notes": ["In the calculated order, spins are opposed in 2/3 of the Mn3–Mn3 pairs at 2.51 Å and in 2/3 of the Mn4–Mn4 pairs at 2.52 Å. An element's sites are numbered as they come in the structure. The real crystal's pattern can be another.", "It isn't an altermagnet, since a translation takes one spin's atoms to the other's, which makes the two spins' bands the same at every k-point. None of the orders that were searched is one.", "The remaining notes are on the crystal's structure and ground state.", "In its magnetic order, a distortion strains the crystal by up to 1.3% and shifts atoms by up to 0.07 Å, which is averaged out in the structure that is given."]}}